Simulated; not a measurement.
{"formula": "Pa2NpO6", "space_group": "P-3m1", "property": "relaxed structure and formation energy", "method": {"name": "r²SCAN+U (U = 1 eV on Np)", "program": "dft", "known_error": "On 18 oxides and halides of Np and Pu in our tests, each left out of the fit of its elements' energies, it missed measured formation enthalpies by 0.04 eV per atom on average, but, partly against estimated enthalpies, it put some halides 0.05 to 0.27 too low."}, "notes": ["A learned potential took the relaxation's first steps, and DFT finished it. No distortion of lower symmetry was looked for, except any that an order of spins or orbitals brings, so the crystal may be unstable against one.", "The values with spin–orbit coupling rest on a further run, with no atom moved and the spins started along c. All the others leave it out.", "The hull is built from a list of measured and predicted phases of these elements, in the same method. Most of those were relaxed by a learned potential and then loosely by DFT, which in a few left the potential's cell as it was.", "The energies of the metals with a U, and of O₂, F₂ and Cl₂, each have a shift that is fitted to measured formation enthalpies.", "The states at the Fermi level are averaged over about 0.1 eV.", "A label such as O1 counts that element's sites, in the structure's order.", "The formation energy is relative to tetragonal Pa, Np's fitted energy and O₂'s fitted energy.", "Our list of phases has no other structure of this formula, so none was compared.", "Few compounds of Pa have been made, so a missing competing phase is likelier than usual.", "A partly filled 5f shell has several states in r²SCAN, and a calculation can end in one that is up to 0.1 eV per atom above the lowest, with another gap and another ranking of the magnetic orders.", "The moments on protactinium and neptunium are the spins alone, without the orbital moment, which opposes the spin and is usually as large or larger. The real moments on protactinium and neptunium, and their order, may be quite different, or they may vanish.", "Protactinium and neptunium have no stable isotopes, so this crystal is radioactive.", "The formation energy isn't corrected for spin–orbit coupling.", "r²SCAN+U can choose the wrong magnetic order, or give one to a crystal that really has none."], "caution": "Some of these results are doubtful; see the notes after them.", "structure": {"cell": {"a": 3.9, "c": 9.43}, "sites": [["Pa", "2d", "1/3", "2/3", 0.3328], ["Np", "1a", 0, 0, 0], ["O", "2c", 0, 0, 0.2667], ["O", "2d", "1/3", "2/3", 0.1004], ["O", "2d", "1/3", "2/3", 0.5811]], "relaxed_in": "r²SCAN+U (U = 1 eV on Np)", "before_relaxation": {"source": "a calculated one from the Alexandria database", "space_group": "P-3m1", "cell": {"a": 3.872, "c": 9.425}, "sites": [["Pa", "2d", "1/3", "2/3", 0.3303], ["Np", "1a", 0, 0, 0], ["O", "2c", 0, 0, 0.2603], ["O", "2d", "1/3", "2/3", 0.0926], ["O", "2d", "1/3", "2/3", 0.5826]]}}, "values": {"formation_energy_eV_per_atom": -3.932, "energy_above_hull_meV_per_atom": 0, "band_gap_eV": 0.0, "states_at_fermi_level_per_eV_per_atom": 0.31, "unenhanced_sommerfeld_coefficient_mJ_per_K2_per_mol_of_atoms": 0.73, "density_g_per_cm3": 10.63, "volume_Å3_per_atom": 13.8, "magnetic_order": "ferromagnetic", "kind_of_order_is_decided_in_this_method": true, "net_moment_μB_per_formula_unit": 5.0, "band_gap_with_spin_orbit_eV": 0.0, "states_at_fermi_level_with_spin_orbit_per_eV_per_atom": 0.45, "dimensions_of_bonding": 3, "is_polar": false, "nearest_neighbours_Å": {"Pa–O": 2.19, "Np–O": 2.44}, "neighbours": {"Pa": "8 O (1 at 2.19, 4 at 2.34 and 3 at 2.39 Å) [PaO₈ cube]", "Np": "8 O (6 at 2.44 and 2 at 2.52 Å) [NpO₈ cube]", "O1": "3 Pa at 2.34 Å and 1 Np at 2.52 Å", "O2": "1 Pa at 2.19 Å and 3 Np at 2.44 Å", "O3": "4 Pa (1 at 2.34 and 3 at 2.39 Å)"}, "shortest_distances_of_other_pairs_Å": {"Pa–Np": 3.86, "Pa–Pa": 3.87, "Np–Np": 3.9}, "lowest_mixture_of_other_formulas": [{"formula": "Pa4NpO10", "space_group": "C2/m", "share_of_atoms": 0.556, "formation_energy_eV_per_atom": -3.946, "structure_is_by_analogy": true}, {"formula": "PaNpO4", "space_group": "I4_1/amd", "share_of_atoms": 0.444, "formation_energy_eV_per_atom": -3.912, "structure_is_by_analogy": true}], "energy_above_that_mixture_meV_per_atom": -1}, "notes_on_the_results": {"notes": ["Through its 8 O, Pa shares edges with 9 Pa and 3 Np. Through its 8 O, Np shares edges with 6 Pa and 6 Np.", "A distortion to a lower symmetry strains the crystal by up to 0.5%, which is averaged out in the structure that is given.", "Occupations of the f shells' natural orbitals, out of 1 for each spin, with U = 1 eV on Np: Np, majority 0.98 × 3, 0.94, 0.07, 0.03 × 2 and minority 0.06, 0.03, 0.02 × 3, 0.01 × 2. These 5f orbitals are found without spin–orbit coupling, which would mix them, so the real states are combinations of them.", "The electrons with a U may settle in several states, and this is the lowest that a search found in this cell. The orbitals with a U have less symmetry than the starting structure, and the atoms were free to follow.", "r²SCAN puts the filled 5f levels of protactinium too high and the empty ones too low, which can close a gap, and then makes its magnetic order unreliable. Such salts are usually insulators, so the real crystal may well have a gap."]}, "run_times": {"relaxation_and_ground_state": ["The learned potential PET-OMat, first guess at the structure, which DFT may not use (9 atoms): 9 s on 4 vCPUs (AMD EPYC).", "r²SCAN+U single point, 15 runs (9 atoms, spin-polarised): from 28 s (42 k-points, light settings) to 83 s (243 k-points, light settings) on 4 vCPUs (Intel Xeon), summing to 13 min.", "r²SCAN+U single point, 18 runs (spin-polarised): from 17 s (18 atoms, 126 k-points, light settings) to 10 min (18 atoms, 405 k-points) on 16 vCPUs, summing to 25 min.", "r²SCAN+U search for the lowest filling of the orbitals, 2 runs (9 atoms, spin-polarised, light settings): 48 s (30 k-points) and 2.0 min (36 k-points) on 4 vCPUs (Intel Xeon).", "r²SCAN+U relaxation, 3 runs (spin-polarised): from 91 s (9 atoms, 400 k-points, 7 steps) to 6.1 min (18 atoms, 160 k-points, 7 steps) on 16 vCPUs (AMD EPYC), summing to 13 min.", "r²SCAN+U relaxation, 3 runs (spin-polarised): from 6.9 min (9 atoms, 720 k-points, 2 steps) to 58 min (18 atoms, 192 k-points, 12 steps) on 32 vCPUs (Intel Xeon), summing to 97 min.", "r²SCAN+U relaxation, with its SCF unconverged, 5 runs (spin-polarised): from 56 s (9 atoms, 288 k-points) to 8.9 min (18 atoms, 420 k-points) on 16 vCPUs, summing to 19 min.", "r²SCAN+U single point with band energies, 3 runs (9 atoms, 720 k-points, spin-polarised): from 65 s (bands at 15 k-points) to 2.0 min (bands at 496 k-points) on 16 vCPUs (Intel Xeon), summing to 4.4 min.", "r²SCAN+U single point with density of states (9 atoms, 144 k-points, 1,152-point k-mesh for the density of states, spin-polarised): 46 s on 16 vCPUs (Intel Xeon).", "r²SCAN+U+SOC single point with density of states (9 atoms, 144 k-points, 1,152-point k-mesh for the density of states): 7.8 min on 16 vCPUs (Intel Xeon).", "Together these used 72 vCPU-hours."]}}